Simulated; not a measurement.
{"formula": "In3GaN4", "space_group": "Cm", "property": "point defect", "of": {"defect": "N on In's site", "site": ["In", "2a", 0, 0, 0]}, "method": {"name": "r²SCAN supercell at one k-point, searched from several starting structures in PBEsol, corrected for its size, and set against HSE06's band edges, with the energies of the states that are stable or nearly so from a larger supercell of 144 atoms", "program": "VASP 6.6.1, with our DFT code for the band edges and the permittivity, and pydefect 0.10.1 for the correction", "known_error": "This sort of defect wasn't checked systematically, but donors' levels deeper than 0.1 eV were 0.4 eV from measured ones on average, and anion vacancies' 0.6 eV; formation energies were 0.5 eV off for Schottky and Frenkel pairs, nearly all in halides, and a like calculation of neutral oxygen vacancies was 0.8 eV off; those tests had no larger supercell."}, "notes": ["Only the nearest neighbours are listed, so longer bonds may be left out. An element's sites are numbered in the order in which the structure lists them."], "caution": "Some of these results are doubtful; see the notes after them.", "values": {"host_band_gap_eV": 1.01, "stable_charges": [2, 1, 0], "further_charges_may_be_stable": true, "transition_levels": [{"charges": "+2/+1", "above_valence_band_eV": 0.98, "below_conduction_band_eV": 0.03}, {"charges": "+1/0", "above_valence_band_eV": null, "below_conduction_band_eV": null}], "formation_energy_with_fermi_level_at_valence_band_top_eV": {"+2": 3.74, "+1": 4.72, "0": null}, "formation_energy_with_fermi_level_in_mid_gap_eV": 4.75, "growth_for_these_energies": {"chemical_potentials_from_elements_at_0_K_eV": {"N": -0.2, "In": 0.0}, "in_equilibrium_with": ["the phases into which the crystal would decompose, in its place", "elemental In", "solid GaN from the Materials Project"]}, "unpaired_electrons": {"+2": 0, "+1": 1}}, "structure": {"cell": {"a": 12.681, "b": 3.449, "c": 5.992, "beta": 117.93}, "sites": [["In", "2a", 0, 0, 0], ["In", "2a", 0.2441, 0, 0.9068], ["In", "2a", 0.4888, 0, 0.4893], ["Ga", "2a", 0.7457, 0, 0.4176], ["N", "2a", 0.1947, 0, 0.2137], ["N", "2a", 0.4337, 0, 0.0975], ["N", "2a", 0.6827, 0, 0.6624], ["N", "2a", 0.9213, 0, 0.5933]], "relaxed_in": "r²SCAN", "starting_structure": "an ordered model of a disordered alloy, made by putting other elements into a structure from the Materials Project or the Crystallography Open Database and relaxing it with the learned potential PET-OMat"}, "ground_state": {"method": "r²SCAN", "program": "our DFT code", "energy_above_hull_meV_per_atom": 47, "magnetic_order": "none"}, "notes_on_the_results": {"notes": ["Charges from +2 to 0 were calculated, in a supercell of 72 atoms whose images lie 10.3 Å apart. There, at one mean-value k-point, away from Γ, VASP relaxed 52 defect structures with PBEsol, and then, with r²SCAN, the best at each charge that the defect held. A relaxation stops, often at its first step in the second functional, once it is predicted to gain under 4 meV more in the first or 8 meV in the second, and that gain is counted. One that runs out of steps may have up to 50 meV left. The size correction (after Kumagai and Oba) uses a static permittivity of 11.9 to 13.2 by axis, from our DFT code's perturbation theory with r²SCAN. That functional gives this crystal a direct gap of only 0.33 eV, so the permittivity is a rough one, from a coarse k-mesh that avoids the points of high symmetry. Each of three sites of In had its own search through the charges. The numbers here are for the site In1, on which the defect costs least in PBEsol at a charge of +2.", "Aligned by the mean electrostatic potential, HSE06's valence-band top lies 0.49 eV below r²SCAN's, and its conduction-band bottom 0.18 eV above r²SCAN's, whose gap is 0.34 eV with the supercell's settings. Unless it is said below, a deep level stays put while those edges move, so its depth changes by that edge's shift.", "With r²SCAN, VASP also relaxed the states that are stable or nearly so in a larger supercell, of 144 atoms whose images lie 13.2 Å apart, and corrected them likewise. That changed their energies by −0.12 eV at +2 and −0.13 eV at +1. The results include those changes, while the structures and any other state's energy are the first cell's. Counting from the valence-band top, the first cell alone gave (+2/+1) at 0.99 eV; (+1/0) not settled. A still larger cell might move the formation energy by up to as much again, either way.", "The level (+1/0) isn't given: a further electron may well be held like the one before it, but this method can't show how deeply. It isn't known whether the defect can turn negative.", "At a charge of +2, it has 3 N at 1.38 Å, where In had 4 N at 2.12 to 2.18 Å (of which 1 N is now 3.26 Å away), and lies 0.7 Å off the site. At a charge of +1, with one unpaired electron and 46% of the atoms' spin on one N, it has 3 N at 1.41 Å, where In had 4 N at 2.12 to 2.18 Å (of which 1 N is now 3.21 Å away), and lies 0.6 Å off the site.", "By these energies the crystal can't form from N₂ at 1000 K and 1 bar (−1.03 eV for N), so, of the growths that its competing phases allow, the one that needs the least of that gas is taken, whether or not it is the best. These energies put the crystal 47 meV per atom above its competing phases of other formulas, so it is taken as level with them, which narrows the chemical potentials' range or fixes them.", "Not every starting structure settled in the search for a distortion that traps an electron at a charge of +2, so a lower state at a charge of +1 may have been missed.", "The levels on the other sites are only for information, and are from r²SCAN's energies in the first supercell, counted from HSE06's valence-band top. On In2 it costs 0.39 eV more in mid-gap, and has (+2/+1) shallow, about 0.028 eV from the conduction-band bottom by a hydrogen-like model; (+1/0) shallow, under 0.01 eV from the conduction-band bottom by a hydrogen-like model. On In3 it costs 0.50 eV more in mid-gap, and has (+2/+1) at 0.88 eV; (+1/0) not settled. So a lower state on another site may have been missed.", "These further numbers aren't settled. By r²SCAN's own states, at +2, +1 and 0, (+1/0) lies 0.63 eV inside the conduction band.", "A separate search, for the crystal's doping limits, found this defect lower in the first supercell, with a formation energy at the valence-band top of 3.57 eV at a charge of +3, though perhaps on another site. So a stable charge or a level may be missing or wrong here.", "These numbers aren't settled, and are only for information. With the Fermi level at the valence-band top, the formation energy came out at 5.72 eV or less at a charge of 0. A bound isn't a run's energy, but that of the next charge with a weakly bound carrier added.", "The remaining notes are on the crystal's structure and ground state.", "Another structure of this formula, one from the Materials Project in space group P6_3mc, lies 26 meV per atom below the crystal.", "In r²SCAN, a gap as narrow as this crystal's is often half the real one, or less."]}, "run_times": {"this_property": ["Our DFT code, r²SCAN single point (8 atoms, 80 k-points): 6 s on 4 vCPUs (Intel Xeon 6975P-C).", "Our DFT code, HSE06 single point with band energies (8 atoms, 135 k-points, bands at 1 k-point): 65 s on 16 vCPUs (AMD EPYC).", "Our DFT code, r²SCAN single point with band energies (8 atoms, 225 k-points, bands at 4 k-points): 16 s on 4 vCPUs (Intel Xeon).", "Our DFT code, r²SCAN DFPT permittivity and Born charges with their ground state (8 atoms, 80 k-points): 64 s on 16 vCPUs (AMD EPYC).", "Our DFT code, r²SCAN DFPT Γ-point phonons with their ground state (8 atoms, 80 k-points): 5.4 min on 16 vCPUs (AMD EPYC).", "pydefect, finite-size charge corrections, 37 runs: 2 to 4 s each on 4 vCPUs, summing to 87 s.", "Its runs, timed or not, include those on the perfect crystal, and any on an element, but not those behind its hull of competing phases."]}}